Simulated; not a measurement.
{"material": "amorphous WO₃", "defect": "Mn in place of W", "method": "These results are calculated by density functional theory, in the hybrid HSE06 unless a key names another functional. The film is modelled by 6 periodic cells, with no surface, which were chosen from 7 for a low energy and a wide gap. First the learned potential PET-MAD-S 1.6 quenched them from the melt at about 70 K/ps, with springs to keep hot anions from pairing. r²SCAN then aged each by keeping whichever of over 100 local disturbances lowered it, and r²SCAN+rVV10 relaxed it to zero stress. Plain r²SCAN then relaxed its atoms once more. Each site is a random W atom of a cell. The film only relaxes about the defect, and isn't melted or annealed with it, so an impurity that was there during growth may be bonded otherwise. Our plane-wave PAW DFT code relaxed each charge at fixed volume and spin, first in r²SCAN (500 eV) from distorted starts and from the neighbouring charges' structures, and then in HSE06 (450 eV) from the best of those, at Γ. Spin–orbit coupling and zero-point motion are left out. Charged cells have Kumagai and Oba's correction, and vertical levels that of Gake et al., both in our own code, with the film's dielectric constants from perturbation theory in r²SCAN, at Γ in one to three of its cells.", "known_error": "In our tests, mostly on vacancies, H and main-group guests in oxides and nitrides, a site's thermodynamic level in HSE06 moved by 0.05 eV in VASP at the same structures (root mean square), by 0.2 in a cell four times as large, and by 0.2 with 60% more starts, which moved a mean of six sites by 0.1. Most hardly moved, and a few by 1 eV or more. Those starts moved HSE06's vertical levels by 0.4 eV, and formation energies in both HSE06 and r²SCAN by 0.2, apart from two sites in Si₃N₄. Where we compared them, HSE06's gaps of such cells lay from about 1.5 eV under measured ones (SiO₂ and AlN) to about 1 over (Nb₂O₅), so whether a level near an edge is in a real film's gap isn't settled.", "check_against_measurements": "In HSE06, eleven vertical levels in amorphous oxides were 0.9 eV from measured absorption, photoemission and detrapping energies (root mean square), which misses our bar of 0.6, though an absorption also has the attraction that these leave out. The error in a change was 1.2 eV, against 2.1 for predicting none. HSE06's thermodynamic levels in two silicate glasses failed against redox potentials in melts: under 80% of pairs were in order, and changes were worse than predicting none. A melt compensates each charge and these cells don't, and the errors follow the defect's charge, by about 1 eV for each unit.", "definitions": "A level is the Fermi level at which two relaxed charges are equal in energy, whatever barrier lies between them. A vertical level keeps the atoms of its first charge, and has no attraction between electron and hole. Each method's edges are its own highest filled and lowest empty levels of the same cell with nothing added. They can be tail states, and they and the film's own traps can lie on the miscoordinated atoms that a fast quench leaves. U is the level at which a charge gains an electron less that at which it loses one. It is given only at sites where every carrier is on or beside the defect, and the spin on the Mn changes in both steps with no bond between anions made or broken, so its mean needn't be the difference of the mean levels. A carrier counts as spread if under about half of it lies in a sphere of 15 atoms' volume. So small a cell can't hold a shallow, hydrogen-like state. A state with no unpaired electron is spin-restricted. Each method has its own state of each charge, which is the lowest that it found, except that one with a spread carrier has to be 0.7 eV lower to count, and one with a carrier trapped elsewhere 0.5 eV. Charges that weren't tried can be lower, as the film itself can trap further carriers. A bond is any contact within 0.45 Å of the covalent radii's sum that no third atom bridges at over 80°. Formation energies have the Fermi level at the method's own valence edge, and exchange atoms with δ-Mn and bcc W. They leave out what the glass itself gained, where undoing the defect shows a gain. If the Mn held all the change, its formal valence would be the charge plus 6. An atom's spin or share is that in its Voronoi cell.", "charges_tried": ["0", "−1", "−2", "−3", "−4"], "site": "3 of 6", "place_angstrom": [13.79, 7.16, 7.08], "bonds_of_the_W_that_was_there_in_r2scan": "O at 1.68, O at 1.85, O at 1.96, O at 1.97, O at 2.03, O at 2.19 Å", "the_host_cells_atoms_by_number_of_bonds_in_r2scan": {"O": {"1": 17, "2": 60, "3": 4}, "W": {"5": 13, "6": 14}}, "structure_before_relaxing_made_from_the_r2scan_host": {"lattice_angstrom": [[13.076, 2.743, 0.456], [2.852, 10.944, 2.184], [0.395, 2.059, 14.539]], "positions_angstrom": {"O1": [8.55, 12.13, 15.22], "O2": [10.51, 5.98, 4.17], "O3": [5.85, 3.83, 6.12], "O4": [2.91, 10.72, 3.11], "O5": [12.76, 9.62, 3.88], "O6": [4.72, 9.64, 12.73], "O7": [7.08, 9.39, 11.33], "O8": [12.87, 6.83, 3.3], "O9": [10.05, 4.89, 6.62], "O10": [13.39, 7.77, 11.85], "O11": [3.62, 7.99, 7.64], "O12": [4.78, 4.95, 12.53], "O13": [14.14, 7.93, 5.31], "O14": [7.73, 2.81, 4.44], "O15": [4.32, 8.75, 2.22], "O16": [5.36, 11.27, 7.78], "O17": [4.28, 4.92, 7.91], "O18": [10.1, 7.51, 7.58], "O19": [7.68, 4.61, 8.01], "O20": [5.98, 8.4, 14.82], "O21": [10.49, 11.22, 4.57], "O22": [10.87, 10.92, 14.27], "O23": [13.02, 7.49, 15.55], "O24": [7.53, 10.27, 8.55], "O25": [6.2, 11.68, 1.29], "O26": [10.71, 8.49, 5.16], "O27": [15.04, 8.64, 7.47], "O28": [14.76, 5.8, 6.96], "O29": [2.77, 11.97, 0.78], "O30": [8.43, 6.86, 5.55], "O31": [8.42, 12.11, 6.99], "O32": [10.35, 10.4, 7.93], "O33": [9.4, 5.57, 13.91], "O34": [11.16, 7.65, 13.64], "O35": [6.84, 6.98, 10.2], "O36": [11.23, 9.99, 1.83], "O37": [4.05, 6.64, 10.38], "O38": [4.61, 10.13, 0.04], "O39": [5.66, 3.57, 2.86], "O40": [11.34, 9.56, 16.38], "O41": [10.44, 7.19, 16.1], "O42": [0.83, 9.67, 4.92], "O43": [7.0, 10.67, 13.68], "O44": [9.21, 9.17, 3.04], "O45": [5.45, 9.0, 9.21], "O46": [8.83, 9.38, 15.59], "O47": [13.3, 12.42, 14.07], "O48": [3.81, 6.3, 5.14], "O49": [15.44, 7.12, 3.03], "O50": [1.76, 12.27, 4.91], "O51": [2.87, 2.23, 1.25], "O52": [5.73, 6.54, 6.66], "O53": [5.84, 4.56, 9.98], "O54": [6.24, 2.3, 8.39], "O55": [7.56, 7.81, 7.87], "O56": [4.88, 6.03, 2.67], "O57": [3.48, 8.89, 4.68], "O58": [11.6, 9.11, 10.33], "O59": [13.94, 6.94, 9.09], "O60": [14.42, 9.64, 10.0], "O61": [1.92, 9.33, 0.82], "O62": [5.92, 7.24, 12.45], "O63": [7.08, 13.35, 13.02], "O64": [12.45, 8.51, 8.16], "O65": [5.74, 9.25, 6.57], "O66": [8.31, 8.07, 13.43], "O67": [9.14, 8.62, 9.79], "O68": [13.09, 9.58, 13.94], "O69": [2.41, 6.97, 3.1], "O70": [7.97, 9.53, 5.87], "O71": [7.37, 4.7, 1.19], "O72": [2.16, 5.14, 13.46], "O73": [14.06, 10.79, 16.21], "O74": [3.77, 3.1, 4.56], "O75": [3.19, 10.45, 9.34], "O76": [5.96, 7.81, 4.36], "O77": [6.43, 11.79, 5.38], "O78": [2.98, 10.42, 6.64], "O79": [14.33, 4.87, 4.31], "O80": [12.19, 6.49, 6.43], "O81": [4.96, 5.92, 14.9], "W82": [13.32, 8.36, 10.1], "W83": [6.05, 2.9, 4.58], "W84": [6.25, 8.97, 13.02], "W85": [6.11, 3.97, 8.11], "W86": [6.86, 12.35, 14.35], "W87": [5.43, 5.96, 11.06], "W88": [10.3, 6.44, 6.01], "W89": [4.3, 7.65, 3.67], "W90": [3.29, 2.5, -0.5], "W91": [7.25, 8.71, 9.65], "W92": [2.29, 10.52, 4.94], "W93": [5.59, 4.89, 1.45], "W94": [12.93, 7.74, 13.76], "W95": [9.77, 10.81, 15.77], "W96": [3.7, 6.34, 6.94], "W97": [1.13, 5.73, 3.07], "W98": [10.63, 8.91, 8.68], "W99": [15.82, 5.36, 3.66], "W100": [10.87, 9.71, 3.89], "W101": [6.96, 7.74, 6.19], "W102": [11.5, 5.9, 2.62], "W103": [9.32, 7.13, 14.56], "W104": [7.03, 10.77, 6.8], "W105": [12.69, 11.17, 15.01], "W106": [3.22, 10.26, 1.34], "W107": [4.17, 9.89, 8.09], "Mn108": [13.79, 7.16, 7.08]}}, "gap_in_hse06_ev": 3.6, "gap_in_r2scan_ev": 2.44, "levels": [{"charges": "0/−1", "above_valence_edge_in_hse06_ev": 1.57, "below_conduction_edge_in_hse06_ev": 2.02, "above_valence_edge_in_r2scan_ev": 0.72}, {"charges": "−1/−2", "above_valence_edge_in_hse06_ev": 1.44, "below_conduction_edge_in_hse06_ev": 2.15, "above_valence_edge_in_r2scan_ev": 1.05}, {"charges": "−2/−3", "above_valence_edge_in_hse06_ev": 1.98, "below_conduction_edge_in_hse06_ev": 1.61, "above_valence_edge_in_r2scan_ev": 1.69}, {"charges": "−3/−4", "above_valence_edge_in_hse06_ev": 2.8, "below_conduction_edge_in_hse06_ev": 0.8, "above_valence_edge_in_r2scan_ev": 2.29}, {"charges": "0/−2", "above_valence_edge_in_hse06_ev": 1.51, "below_conduction_edge_in_hse06_ev": 2.09, "above_valence_edge_in_r2scan_ev": 0.88}], "vertical_levels": [{"from_charge": "0", "to_charge": "−1", "above_valence_edge_in_hse06_ev": 3.71, "below_conduction_edge_in_hse06_ev": -0.11, "notes_on_hse06": ["Here it lies within the conduction band."]}, {"from_charge": "−1", "to_charge": "−2", "above_valence_edge_in_hse06_ev": 3.49, "below_conduction_edge_in_hse06_ev": 0.1}, {"from_charge": "−4", "to_charge": "−3", "above_valence_edge_in_hse06_ev": 1.18, "below_conduction_edge_in_hse06_ev": 2.41}], "u_by_charge_in_hse06_ev": {"−2": 0.54, "−3": 0.82}, "gained_by_the_glass_itself_in_r2scan_ev": 0.08, "states_in_hse06": [{"charge": "0", "unpaired_electrons": 3, "carriers": "on or beside the defect", "lowest_of_the_charges_tried_at_fermi_levels": "below 1.51 eV", "formation_energy_in_r2scan_ev": 4.57, "bonds_of_the_added_Mn": "O at 1.83, O at 1.86, O at 1.86, O at 1.87, O at 1.91, O at 1.96 Å", "new_bonds_between_anions": ["O13–O28 at 1.39 Å"], "atoms_with_most_spin": [{"atom": "Mn108", "spin": 3.02}, {"atom": "O28", "spin": -0.14, "from_the_added_atom_angstrom": 1.9, "bonds": "O at 1.39, Mn at 1.91, W at 2.46 Å"}], "other_minima": [{"uncorrected_energy_over_this_in_hse06_ev": 0.56, "unpaired_electrons": 1}, {"uncorrected_energy_over_this_in_hse06_ev": 0.69, "unpaired_electrons": 1}, {"uncorrected_energy_over_this_in_hse06_ev": 0.76, "unpaired_electrons": 3}, {"uncorrected_energy_over_this_in_hse06_ev": 1.14, "unpaired_electrons": 3}], "unpaired_electrons_tried_in_either_method": [1, 3], "starts": {"HSE06": 6, "r²SCAN": 16}, "largest_force_ev_per_angstrom": 0.043, "relaxed_positions_of_atoms_that_moved_over_0.15_angstrom": {"O1": [8.55, 12.13, 15.68], "O2": [10.43, 6.09, 3.99], "O5": [13.11, 9.76, 3.65], "O6": [4.87, 9.68, 12.92], "O8": [12.8, 7.01, 3.1], "O9": [10.14, 4.68, 6.43], "O10": [13.67, 7.98, 11.87], "O11": [3.38, 7.97, 7.59], "O13": [14.15, 8.01, 5.04], "O14": [7.78, 2.57, 4.71], "O17": [3.65, 5.04, 7.45], "O18": [10.03, 7.31, 7.53], "O19": [7.16, 4.46, 8.29], "O20": [6.17, 8.39, 14.93], "O21": [10.92, 11.58, 4.25], "O22": [10.58, 11.07, 14.41], "O23": [13.06, 7.6, 15.44], "O26": [11.51, 9.17, 5.53], "O27": [14.08, 9.61, 6.93], "O28": [14.66, 7.38, 6.16], "O29": [2.96, 12.04, 0.71], "O32": [10.52, 10.07, 8.32], "O33": [9.41, 5.49, 13.69], "O34": [11.27, 7.49, 13.47], "O35": [6.64, 6.99, 10.26], "O36": [11.39, 9.95, 1.88], "O37": [3.8, 7.13, 10.95], "O38": [4.8, 10.13, 0.08], "O39": [5.96, 3.59, 2.94], "O40": [11.26, 9.52, 16.15], "O41": [10.55, 7.11, 15.97], "O42": [0.82, 9.84, 4.81], "O43": [7.22, 10.67, 13.8], "O44": [9.61, 9.14, 3.42], "O46": [8.64, 9.5, 16.21], "O47": [12.92, 12.45, 13.81], "O48": [3.51, 6.57, 5.21], "O49": [15.39, 7.02, 2.9], "O50": [1.87, 12.38, 4.83], "O52": [5.83, 6.22, 6.62], "O53": [4.99, 5.01, 9.75], "O54": [5.22, 2.59, 8.38], "O55": [7.44, 7.72, 7.93], "O57": [3.39, 8.94, 4.55], "O58": [11.62, 8.33, 10.4], "O59": [13.83, 6.21, 9.76], "O60": [14.78, 8.79, 9.26], "O61": [2.08, 9.42, 0.76], "O62": [6.04, 7.29, 12.56], "O63": [7.49, 13.33, 13.26], "O64": [12.44, 8.03, 8.22], "O65": [5.7, 9.11, 6.62], "O66": [8.51, 8.18, 13.55], "O67": [9.01, 8.35, 9.85], "O68": [12.9, 9.65, 13.82], "O69": [2.59, 6.89, 2.71], "O71": [7.5, 4.57, 1.11], "O72": [2.26, 5.29, 13.57], "O73": [14.14, 10.83, 15.82], "O74": [3.82, 3.07, 4.4], "O75": [3.07, 10.39, 9.26], "O77": [6.26, 11.66, 5.42], "O80": [12.01, 6.66, 6.04], "O81": [5.04, 5.94, 15.05], "W82": [13.48, 7.84, 9.98], "W84": [6.39, 8.98, 13.1], "W85": [5.51, 4.21, 7.99], "W86": [7.07, 12.32, 14.52], "W87": [5.16, 6.17, 11.13], "W88": [10.24, 6.28, 5.94], "W93": [5.74, 4.89, 1.52], "W95": [9.77, 10.75, 16.16], "W96": [2.75, 6.46, 6.86], "W97": [1.24, 5.77, 2.5], "W98": [10.58, 8.48, 8.87], "W100": [11.27, 9.97, 3.92], "W101": [6.85, 7.55, 6.26], "W103": [9.4, 6.98, 14.49], "W105": [12.41, 11.19, 14.79], "W106": [3.37, 10.33, 1.3], "Mn108": [12.97, 8.2, 6.43]}}, {"charge": "−1", "unpaired_electrons": 2, "carriers": "on or beside the defect", "formation_energy_in_r2scan_ev": 5.29, "correction_included_in_hse06_ev": 0.1, "bonds_of_the_added_Mn": "O at 1.56, O at 1.73, O at 1.82, O at 1.88, O at 1.89 Å", "atoms_with_most_spin": [{"atom": "Mn108", "spin": 2.0}, {"atom": "O28", "spin": -0.16, "from_the_added_atom_angstrom": 1.6, "bonds": "Mn at 1.56 Å"}], "other_minima": [{"uncorrected_energy_over_this_in_hse06_ev": 0.38, "unpaired_electrons": 0}, {"uncorrected_energy_over_this_in_hse06_ev": 1.71, "unpaired_electrons": 2, "carriers": "some trapped elsewhere in the film"}], "unpaired_electrons_tried_in_either_method": [0, 2], "starts": {"HSE06": 3, "r²SCAN": 17}, "largest_force_ev_per_angstrom": 0.039, "relaxed_positions_of_atoms_that_moved_over_0.15_angstrom": {"O2": [10.35, 6.04, 4.04], "O3": [5.68, 3.79, 5.93], "O4": [3.04, 10.8, 3.22], "O5": [12.81, 9.43, 3.91], "O9": [10.13, 4.82, 6.44], "O10": [13.7, 7.88, 12.05], "O11": [3.38, 7.96, 7.81], "O12": [4.94, 4.97, 12.49], "O13": [14.33, 7.61, 5.1], "O14": [7.7, 2.68, 4.53], "O17": [3.86, 4.93, 7.69], "O18": [10.15, 7.32, 7.6], "O19": [7.5, 4.22, 7.99], "O21": [10.71, 11.25, 4.58], "O25": [6.18, 11.77, 1.14], "O27": [14.29, 8.91, 7.13], "O28": [14.47, 6.17, 7.24], "O31": [8.35, 12.0, 6.89], "O32": [11.08, 9.94, 8.36], "O33": [9.36, 5.54, 13.77], "O37": [4.03, 6.91, 10.6], "O44": [9.24, 9.38, 3.01], "O46": [8.76, 9.57, 15.65], "O48": [3.61, 6.47, 5.49], "O49": [15.37, 6.94, 2.77], "O51": [3.27, 2.06, 1.2], "O52": [5.91, 6.18, 6.84], "O53": [5.52, 4.78, 9.74], "O54": [5.54, 2.42, 8.25], "O58": [11.74, 8.13, 10.52], "O59": [14.11, 5.96, 10.15], "O60": [14.9, 8.6, 9.54], "O61": [1.94, 9.43, 0.97], "O64": [12.62, 7.53, 8.42], "O65": [5.69, 9.08, 6.67], "O69": [2.49, 6.8, 3.15], "O72": [2.33, 5.3, 13.63], "O74": [3.7, 2.95, 4.36], "O76": [5.84, 7.64, 4.53], "O77": [6.32, 11.57, 5.33], "O79": [14.29, 4.66, 4.01], "O80": [12.11, 6.61, 6.04], "W82": [13.62, 7.58, 10.18], "W85": [5.82, 4.05, 7.92], "W89": [4.18, 7.62, 3.78], "W90": [3.45, 2.55, -0.55], "W96": [2.97, 6.34, 7.14], "W97": [1.17, 5.55, 3.02], "W98": [10.79, 8.4, 8.96], "W99": [15.79, 5.21, 3.46], "W101": [6.83, 7.53, 6.29], "Mn108": [13.51, 7.31, 6.78]}}, {"charge": "−2", "unpaired_electrons": 3, "carriers": "on or beside the defect", "lowest_of_the_charges_tried_at_fermi_levels": "above 1.51 eV and below 1.98 eV", "formation_energy_in_r2scan_ev": 6.34, "correction_included_in_hse06_ev": 0.35, "bonds_of_the_added_Mn": "O at 1.74, O at 1.79, O at 1.84, O at 1.88, O at 1.88 Å", "atoms_with_most_spin": [{"atom": "Mn108", "spin": 2.9}], "unpaired_electrons_tried_in_either_method": [1, 3], "starts": {"HSE06": 1, "r²SCAN": 20}, "largest_force_ev_per_angstrom": 0.032, "relaxed_positions_of_atoms_that_moved_over_0.15_angstrom": {"O2": [10.45, 6.07, 4.04], "O3": [5.72, 3.65, 6.11], "O5": [12.82, 9.72, 3.65], "O6": [4.79, 9.44, 12.76], "O8": [12.82, 6.92, 3.14], "O9": [10.16, 4.98, 6.51], "O10": [13.73, 7.86, 11.99], "O11": [3.41, 7.89, 7.68], "O12": [4.99, 4.9, 12.67], "O13": [14.17, 8.01, 4.98], "O14": [7.75, 2.52, 4.71], "O16": [5.21, 11.09, 7.84], "O17": [4.18, 5.12, 7.81], "O19": [7.51, 4.3, 8.15], "O20": [6.12, 8.38, 14.88], "O21": [10.66, 11.39, 4.43], "O26": [10.79, 8.68, 5.08], "O27": [14.27, 9.49, 7.04], "O28": [15.03, 7.27, 7.24], "O30": [8.54, 7.03, 5.5], "O31": [8.26, 12.04, 6.94], "O32": [10.88, 10.19, 8.47], "O33": [9.4, 5.5, 13.73], "O34": [11.24, 7.53, 13.49], "O37": [4.04, 6.78, 10.76], "O39": [5.97, 3.62, 2.95], "O41": [10.5, 7.15, 15.96], "O42": [0.78, 9.81, 4.85], "O44": [9.25, 9.35, 3.01], "O46": [8.65, 9.55, 15.77], "O47": [13.14, 12.45, 13.87], "O48": [3.67, 6.4, 5.38], "O49": [15.35, 7.05, 2.79], "O51": [3.01, 2.09, 1.27], "O52": [6.14, 6.13, 6.48], "O53": [5.57, 4.64, 9.96], "O54": [5.64, 2.35, 8.45], "O58": [11.74, 8.29, 10.5], "O59": [13.97, 6.08, 9.92], "O60": [14.95, 8.69, 9.51], "O61": [1.92, 9.41, 0.96], "O62": [6.16, 7.14, 12.58], "O64": [12.63, 7.93, 8.36], "O65": [5.68, 9.07, 6.65], "O66": [8.49, 8.16, 13.47], "O69": [2.51, 6.92, 2.95], "O72": [2.34, 5.3, 13.58], "O73": [14.02, 10.87, 15.98], "O74": [3.81, 3.15, 4.34], "O75": [3.04, 10.21, 9.36], "O77": [6.16, 11.71, 5.47], "O79": [14.29, 5.03, 4.39], "O80": [12.21, 6.66, 6.13], "O81": [5.03, 5.92, 15.07], "W82": [13.61, 7.72, 10.1], "W85": [5.84, 3.99, 8.08], "W88": [10.43, 6.53, 5.94], "W96": [2.97, 6.21, 7.02], "W97": [1.15, 5.74, 2.83], "W98": [10.75, 8.58, 8.97], "W100": [10.96, 9.86, 3.79], "W101": [6.94, 7.59, 6.16], "W104": [6.86, 10.68, 6.81], "W105": [12.58, 11.22, 14.86], "W107": [4.04, 9.68, 8.12], "Mn108": [13.5, 7.9, 6.7]}}, {"charge": "−3", "unpaired_electrons": 4, "carriers": "on or beside the defect", "lowest_of_the_charges_tried_at_fermi_levels": "above 1.98 eV and below 2.80 eV", "formation_energy_in_r2scan_ev": 8.03, "correction_included_in_hse06_ev": 0.4, "bonds_of_the_added_Mn": "O at 1.83, O at 1.85, O at 1.87, O at 1.89 Å", "atoms_with_most_spin": [{"atom": "Mn108", "spin": 3.74}], "other_minima": [{"uncorrected_energy_over_this_in_hse06_ev": 0.17, "unpaired_electrons": 4}], "unpaired_electrons_tried_in_either_method": [0, 2, 4], "starts": {"HSE06": 3, "r²SCAN": 20}, "largest_force_ev_per_angstrom": 0.029, "relaxed_positions_of_atoms_that_moved_over_0.15_angstrom": {"O1": [8.37, 12.09, 15.36], "O3": [6.54, 3.62, 6.47], "O4": [2.4, 10.6, 2.92], "O5": [12.74, 9.79, 3.72], "O6": [4.73, 9.2, 13.1], "O7": [7.01, 9.3, 11.52], "O9": [10.14, 5.03, 6.5], "O10": [13.62, 7.91, 12.04], "O11": [3.76, 7.71, 7.5], "O12": [5.18, 4.8, 12.78], "O13": [14.25, 8.16, 5.05], "O14": [7.33, 2.21, 4.33], "O15": [4.21, 8.87, 2.02], "O16": [5.19, 11.09, 7.86], "O17": [4.88, 5.0, 8.03], "O18": [10.25, 7.53, 7.61], "O19": [8.12, 4.4, 8.54], "O20": [6.17, 8.09, 15.1], "O21": [10.49, 11.39, 4.39], "O22": [10.6, 10.87, 14.31], "O24": [7.48, 10.34, 8.81], "O26": [10.79, 8.7, 5.17], "O27": [15.34, 8.21, 7.41], "O28": [17.39, 7.19, 5.99], "O30": [8.59, 7.19, 5.56], "O31": [7.75, 12.59, 7.46], "O32": [10.8, 10.25, 8.46], "O33": [9.44, 5.33, 13.93], "O34": [11.12, 7.44, 13.47], "O36": [11.06, 9.94, 1.79], "O37": [4.2, 6.48, 10.7], "O38": [4.48, 10.22, -0.1], "O39": [6.48, 4.6, 3.6], "O43": [6.88, 10.55, 13.92], "O46": [8.65, 9.4, 15.9], "O47": [12.98, 12.36, 13.9], "O48": [3.73, 6.86, 5.02], "O49": [15.44, 7.24, 2.81], "O51": [2.47, 2.01, 1.18], "O52": [5.92, 6.56, 6.28], "O53": [6.07, 4.4, 10.28], "O54": [6.52, 2.16, 8.76], "O56": [4.66, 6.08, 2.66], "O57": [3.71, 9.32, 4.46], "O58": [11.71, 8.37, 10.5], "O59": [14.57, 6.69, 9.77], "O60": [14.64, 9.48, 9.96], "O61": [1.8, 9.35, 0.52], "O62": [6.21, 7.04, 12.68], "O63": [7.08, 13.15, 13.0], "O64": [12.73, 8.15, 8.35], "O66": [8.43, 7.98, 13.69], "O68": [12.87, 9.57, 13.91], "O69": [2.34, 7.18, 2.85], "O70": [7.97, 9.79, 6.22], "O71": [7.27, 4.21, 1.24], "O72": [2.62, 5.48, 13.43], "O73": [13.9, 10.86, 16.06], "O74": [4.66, 3.24, 3.18], "O75": [2.94, 9.78, 9.21], "O76": [6.04, 8.03, 4.09], "O79": [14.79, 5.26, 4.47], "O80": [12.26, 6.69, 6.17], "O81": [4.94, 5.69, 15.31], "W82": [13.67, 8.1, 10.13], "W83": [6.0, 3.11, 4.84], "W84": [6.33, 8.75, 13.38], "W85": [6.52, 3.83, 8.45], "W86": [6.7, 12.32, 14.4], "W87": [5.7, 5.92, 11.21], "W88": [10.45, 6.58, 5.93], "W89": [4.38, 7.84, 3.64], "W90": [3.51, 2.52, -0.48], "W91": [7.18, 8.84, 9.79], "W93": [5.59, 4.72, 1.97], "W94": [12.81, 7.66, 13.67], "W95": [9.59, 10.81, 15.88], "W96": [4.0, 5.77, 6.64], "W97": [1.12, 5.94, 2.88], "W98": [10.71, 8.65, 8.99], "W99": [15.92, 5.51, 3.24], "W101": [7.08, 7.9, 6.3], "W103": [9.17, 6.78, 14.77], "W104": [6.81, 10.98, 6.97], "W105": [12.47, 11.1, 14.88], "W106": [3.05, 10.2, 1.25], "W107": [4.02, 9.44, 7.97], "Mn108": [13.62, 7.77, 6.75]}}, {"charge": "−4", "unpaired_electrons": 5, "carriers": "on or beside the defect", "lowest_of_the_charges_tried_at_fermi_levels": "above 2.80 eV", "formation_energy_in_r2scan_ev": 10.32, "correction_included_in_hse06_ev": 0.72, "bonds_of_the_added_Mn": "O at 2.00, O at 2.02, O at 2.10, O at 2.15, O at 2.39 Å", "atoms_with_most_spin": [{"atom": "Mn108", "spin": 4.63}], "unpaired_electrons_tried_in_either_method": [1, 3, 5], "starts": {"HSE06": 2, "r²SCAN": 28}, "largest_force_ev_per_angstrom": 0.013, "relaxed_positions_of_atoms_that_moved_over_0.15_angstrom": {"O1": [8.38, 12.06, 15.26], "O3": [6.67, 3.55, 6.47], "O4": [2.37, 10.6, 2.92], "O5": [12.75, 9.81, 3.63], "O6": [4.68, 9.17, 13.08], "O7": [6.98, 9.27, 11.52], "O9": [9.82, 5.22, 6.62], "O11": [3.84, 7.71, 7.47], "O12": [5.19, 4.75, 12.75], "O13": [14.24, 8.2, 5.09], "O14": [7.31, 2.19, 4.27], "O15": [4.17, 8.87, 2.01], "O16": [5.19, 11.1, 7.87], "O17": [5.1, 5.01, 8.04], "O18": [10.19, 7.82, 7.53], "O19": [8.25, 4.03, 8.64], "O20": [6.13, 8.05, 15.06], "O21": [10.51, 11.37, 4.33], "O22": [10.63, 10.79, 14.27], "O24": [7.44, 10.37, 8.85], "O26": [10.84, 8.67, 5.06], "O27": [15.56, 8.13, 7.54], "O28": [17.51, 7.16, 6.0], "O30": [8.57, 7.38, 5.42], "O31": [7.75, 12.63, 7.49], "O32": [10.39, 10.59, 8.41], "O33": [9.42, 5.3, 13.97], "O34": [11.04, 7.41, 13.55], "O36": [11.06, 9.95, 1.7], "O37": [4.2, 6.34, 10.62], "O38": [4.46, 10.23, -0.1], "O39": [6.5, 4.6, 3.6], "O43": [6.82, 10.52, 13.9], "O46": [8.65, 9.38, 15.85], "O47": [13.04, 12.31, 13.86], "O48": [3.78, 6.81, 5.02], "O49": [15.44, 7.23, 2.8], "O51": [2.47, 2.0, 1.16], "O52": [6.02, 6.57, 6.21], "O53": [6.17, 4.32, 10.29], "O54": [6.33, 2.05, 8.72], "O56": [4.67, 6.07, 2.64], "O57": [3.64, 9.28, 4.45], "O58": [11.55, 8.86, 10.52], "O59": [13.93, 6.86, 9.33], "O60": [14.55, 9.55, 10.05], "O61": [1.77, 9.35, 0.52], "O62": [6.14, 7.01, 12.63], "O63": [7.02, 13.14, 12.97], "O64": [12.5, 8.73, 8.33], "O66": [8.38, 7.93, 13.67], "O68": [12.87, 9.52, 13.84], "O69": [2.36, 7.15, 2.87], "O70": [8.02, 9.88, 6.29], "O71": [7.27, 4.22, 1.24], "O72": [2.63, 5.43, 13.38], "O73": [13.9, 10.8, 16.02], "O74": [4.67, 3.25, 3.17], "O75": [2.92, 9.75, 9.18], "O76": [6.01, 8.05, 4.03], "O79": [14.79, 5.25, 4.44], "O81": [4.94, 5.65, 15.29], "W83": [6.03, 3.12, 4.84], "W84": [6.28, 8.72, 13.35], "W85": [6.59, 3.71, 8.46], "W86": [6.68, 12.29, 14.37], "W87": [5.71, 5.86, 11.16], "W88": [10.42, 6.67, 5.98], "W89": [4.34, 7.81, 3.63], "W90": [3.53, 2.49, -0.51], "W91": [7.21, 8.83, 9.78], "W93": [5.6, 4.69, 1.96], "W94": [12.74, 7.63, 13.69], "W95": [9.6, 10.79, 15.82], "W96": [4.13, 5.75, 6.66], "W97": [1.13, 5.91, 2.95], "W98": [10.65, 8.99, 8.87], "W99": [15.93, 5.5, 3.22], "W100": [10.88, 9.83, 3.74], "W101": [7.1, 7.96, 6.27], "W103": [9.19, 6.78, 14.76], "W104": [6.83, 11.03, 7.0], "W105": [12.52, 11.07, 14.86], "W106": [3.02, 10.19, 1.27], "W107": [4.07, 9.42, 7.98], "Mn108": [13.68, 7.56, 7.06]}}]}